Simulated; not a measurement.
{"formula": "CrPt3", "space_group": "Pm-3m", "property": "phonon-limited electrical resistivity", "method": {"name": "Harmonic phonons and their coupling to each spin's electrons by linear response in PBEsol, without spin–orbit coupling, and then the Boltzmann equation with the spins held in the ground state's order, whose result our own script scales to the converged plasma energies", "program": "dft", "known_error": "It leaves out magnons and disorder of the spins, and in our tests it gave 0.24 to 0.79 times the measured resistivities of seven magnets that are ordered at 300 K, and Fe's current a polarisation of 21%, against 77% measured in a film (arXiv:2412.20531)."}, "notes": ["The mesh of phonons stands for a supercell 12 Å wide.", "The resistivity that is given without an axis is the inverse of the conductivity's mean over directions, any mean free path is a mean too, and each plasma energy a root mean square.", "Magnons and disorder of the spins are left out. They add to the resistivity and mix the two spins' currents, the more so the nearer the ordering temperature is, which isn't calculated here. Spin–orbit coupling, which mixes the spins, is left out too, and may matter with Pt.", "A magnet's phonons are interpolated plainly, with no correction from the mesh for the Fermi surface, which can put λ a fifth or more off.", "These numbers are for spins that are held in order, which can itself make directions differ. If the real crystal orders only below 300 K, or not at all, then at 300 K its current isn't polarised, and any disordered moments may scatter more than the phonons do.", "It's in PBEsol since we don't run r²SCAN's linear response on magnets.", "The remaining notes are on the crystal's structure and ground state.", "A non-collinear magnetic order, of which none was calculated, may be lower.", "r²SCAN can give a metal moments that are too large, or that the real one lacks, and can choose the wrong order."], "caution": "Some of these results are doubtful; see the notes after them.", "values": {"resistivity_300K_microohm_cm": 29, "resistivity_by_axis_300K_microohm_cm": {"a": 23, "c": 65}, "current_weighted_mean_free_path_300K_nm": 4.0, "size_of_the_currents_spin_polarisation_percent": 0, "carriers_by_spin": {"each": {"plasma_energy_eV": 2.8, "states_at_fermi_level_per_eV_per_atom": 0.66, "electron_phonon_coupling_lambda": 0.37, "transport_electron_phonon_coupling": 0.41}}}, "structure": {"cell": {"a": 3.9}, "sites": [["Cr", "1a", 0, 0, 0], ["Pt", "3c", 0, 0.5, 0.5]], "relaxed_in": "r²SCAN", "starting_structure": "a measured one from the Crystallography Open Database"}, "measured": ["The measured Curie temperature is 494 K (quoted by Galanakis and Şaşıoğlu, arXiv:1110.2156, 2011)."], "ground_state": {"method": "r²SCAN", "program": "dft", "energy_above_hull_meV_per_atom": 0, "magnetic_order": "antiferromagnetic", "kind_of_order_is_decided_in_this_method": false}, "notes_on_the_results": {"notes": ["The values aren't for the structure given, but for the one to which it relaxes again in PBEsol, where its volume is 2.7% smaller. The moments within its atoms' spheres are 17% below the ground state's.", "The two spins conduct alike along every direction, so the current isn't polarised.", "Any mean free path isn't scaled to the converged plasma energies, and its convergence wasn't checked. With an eighth of the points on the mesh for the Fermi surface, the resistivity differs by up to 7%. For a spin that carries much of the current, the density of states on the mesh for the Fermi surface is 6% below the converged one, so λ is probably about as much too low. The phonons' own mesh wasn't refined. The phonons were calculated directly at none of the wavevectors that would double the magnetic cell, so an instability there could be missed.", "The remaining notes are on the crystal's structure and ground state.", "Learned potentials relaxed some other structures of this formula and put them higher, and DFT didn't calculate them, so one may still be lower.", "The magnetic order is undecided, since the lowest states are too close to rank with confidence.", "In its magnetic order, a distortion strains the crystal by up to 0.5% and shifts atoms by up to 0.04 Å, which is averaged out in the structure that is given."]}, "run_times": {"this_property": ["PBEsol single point, 2 runs (16 atoms, spin-polarised): 12 s (32 k-points) and 55 s (392 k-points) on 4 vCPUs (AMD EPYC).", "PBEsol relaxation (16 atoms, 196 k-points, spin-polarised, 5 steps): 20 s on 16 vCPUs (AMD EPYC).", "PBEsol DFPT electron–phonon coupling with its ground state and Boltzmann resistivity (16 atoms, 243 k-points, 9-point q-mesh, 4,608-point fine k- and q-mesh, spin-polarised): 1.9 h on 60 vCPUs (Intel Xeon).", "Together these used 115 vCPU-hours."]}}